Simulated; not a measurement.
{"material": "amorphous SiO₂/largely crystalline HfO₂ with an oxide layer of 50% Ga and 50% Li", "family": "dipole layers between amorphous silica and largely crystalline hafnia", "design": {"dopant": "Li", "codopant": "Ga", "share": 50}, "added_cations_1e14_per_cm2": {"Ga": 3.63, "Li": 3.63}, "method": "Learned potentials made this structure. NEP89 quenched the two films, and PET-MAD relaxed them, and then, with every mass set to 25 u, melted the middle of the stack at 5000 K, held it at 3200 K for 4.5 ps, cooled it to 1400 K in 9 ps and then to 100 K, and relaxed it. r²SCAN at 500 eV (PAW, Γ point, dipole correction) then relaxed it for up to 12 steps, towards 0.12 eV/Å. Atoms tagged 0 stayed where the potentials put them, and those tagged 2 moved as one body. The undoped stacks' and crystalline oxides' values were calculated beforehand in the DFT code, with the same PAW files. A threshold shift is the vacuum step of a blank, which is the same stack with a layer of HfO₂, less this stack's.", "check_against_measurements": "This method missed its check: for six elements, differences between mean shifts were 0.32 V off, where 0.25 was allowed and predicting no change gives 0.44. That supports a large change's direction, and not its size. The other quantities are unchecked. No measured shift was compared for Ga. No measured shift was compared for Li.", "limits": "There is no silicon channel, gate metal or fixed charge, and the layer was put at the interface by hand. The potentials have no explicit long-range electrostatics. PET-MAD's energies favour large dipoles more than r²SCAN's do, so it probably exaggerates differences between layers. The slab's free faces can set its gap. The melt's height is fixed by an assumed volume for each oxide, which the added thickness mostly repeats.", "note": "This is one small glass. Its step scatters from glass to glass by 0.6 to 1.2 V, depending on the layer, so only the mean of many is a prediction. A state's shares are as the DFT code divides it among the atoms, and another division would give other shares.", "zero_of_the_shifts": "The blank only adds HfO₂ to HfO₂, which should shift nothing, yet its vacuum step lies 0.26 ± 0.05 V from that of the stack with no layer, for an unknown cause. So the zero of these shifts is unsure by about that much, and those from the blank were mostly more negative than the measured ones.", "threshold_shift_of_all_cells_V": {"mean": -0.603, "standard_error": 0.082, "cells": 127, "mean_from_the_stack_with_no_layer": -0.336}, "r2SCAN": {"vacuum_step_hafnia_less_silica_eV": -0.99, "slab_gap_eV": 4.056, "highest_filled_state_shares": {"O": 0.92, "Si": 0.0, "Hf": 0.04, "Li": 0.03, "Ga": 0.0}, "lowest_empty_state_shares": {"O": 0.57, "Si": 0.02, "Hf": 0.3, "Li": 0.03, "Ga": 0.08}, "threshold_shift_V": -0.432, "largest_force_left_eV_per_angstrom": 0.108, "dopants": {"Ga": {"effective_coordination_number": 4.29, "oxygen_bond_angstrom": 1.886, "share_of_its_oxygens_on_Si": 0.06, "share_of_its_oxygens_on_Hf": 0.94}, "Li": {"effective_coordination_number": 2.98, "oxygen_bond_angstrom": 1.93, "share_of_its_oxygens_on_Si": 0.38, "share_of_its_oxygens_on_Hf": 0.92}}, "Si_O_Si_bridges": 44, "oxygens_on_one_Si": 8, "O_O_bonds": 0}, "structure_from_the_learned_potentials": {"cell_angstrom": [10.5, 10.5, 28.0], "elements": "O O Si O O O O O O Si Si O Si Si Si O O O Si O O O Si O O O Si Si O O Si O O O Si O Si O O Si O O O O O Si O Si O Si Si O O Si Si Si O O O O O Si O O O O Si Si O O O O Hf Hf O Hf O O Hf O Hf O O Hf Hf O Hf O Hf O O O O O O Hf O O O O O Hf O Hf O O Hf Hf O O Hf O O O O O O O O O Hf O O O O Hf O O Hf Hf Hf O O Hf O Hf Hf O O O O O Hf O O O O O Li Ga O O O Ga Li Ga Ga O Li Li", "tags": "1000010001111101010001000001111010010001110111011001110010010001001010101112121211112221212222111111221111212121222121221211221211112222222211221111111111111111", "positions_angstrom": [[5.229, 4.405, 10.138], [2.27, 1.735, 8.379], [4.449, 5.534, 6.182], [8.019, 7.15, 5.189], [8.524, 3.012, 6.413], [9.808, 4.918, 11.031], [5.318, 6.712, 5.441], [0.569, 9.319, 8.629], [6.514, 10.289, 7.679], [2.96, 0.77, 9.531], [0.183, 6.01, 11.866], [5.635, 8.633, 9.581], [1.156, 1.746, 11.651], [6.635, 9.944, 13.472], [6.81, 8.898, 8.497], [8.349, 2.801, 13.089], [5.598, 1.404, 5.816], [8.322, 9.043, 9.139], [6.651, 0.181, 6.081], [6.735, 7.722, 7.387], [9.37, 0.597, 7.833], [4.041, 0.76, 12.871], [8.494, 4.187, 7.526], [1.124, 5.967, 8.304], [9.398, 8.479, 6.88], [2.342, 7.92, 7.158], [1.857, 1.486, 6.791], [9.503, 3.534, 10.195], [3.805, 8.849, 11.651], [1.421, 5.279, 12.706], [7.25, 3.238, 12.003], [7.057, 4.287, 8.226], [4.025, 4.793, 12.416], [2.818, 5.676, 6.088], [5.484, 4.293, 8.571], [2.268, 2.859, 12.069], [4.62, 2.615, 6.314], [8.17, 0.663, 5.644], [8.886, 5.684, 7.11], [4.49, 7.938, 10.525], [10.036, 6.883, 13.05], [3.293, 7.177, 9.669], [1.88, 10.378, 6.559], [2.89, 0.169, 15.131], [0.002, 2.407, 10.742], [1.945, 6.283, 9.704], [4.791, 5.529, 7.777], [2.55, 4.42, 11.892], [5.361, 6.784, 11.298], [1.972, 9.331, 7.793], [1.638, 6.504, 6.838], [7.972, 3.129, 10.56], [1.325, 0.908, 17.338], [5.336, 5.213, 11.542], [9.27, 1.555, 6.509], [6.573, 7.714, 5.767], [0.867, 6.958, 10.731], [0.367, 1.914, 6.232], [4.869, 4.063, 5.582], [5.876, 2.369, 12.044], [4.868, 2.918, 7.916], [9.285, 6.987, 6.228], [3.149, 9.836, 8.785], [6.7, 4.753, 12.291], [9.59, 3.572, 8.554], [6.321, 9.27, 5.294], [5.092, 0.974, 11.667], [9.541, 9.507, 8.136], [1.893, 0.64, 10.745], [3.066, 2.214, 5.994], [2.339, 4.825, 10.329], [0.346, 6.641, 5.836], [4.56, 4.227, 18.683], [8.576, 4.382, 18.634], [10.106, 0.767, 19.208], [3.1, 0.681, 21.274], [6.557, 0.029, 19.11], [8.35, 9.773, 20.795], [4.71, 9.613, 18.686], [6.599, 7.368, 22.808], [8.639, 1.235, 14.254], [8.204, 2.384, 15.849], [9.922, 5.909, 19.039], [6.562, 1.536, 17.06], [10.1, 5.929, 21.285], [3.096, 4.555, 22.759], [8.354, 3.264, 22.381], [5.031, 7.819, 17.811], [4.852, 8.516, 22.379], [4.873, 5.359, 17.076], [1.352, 7.045, 20.993], [4.849, 1.8, 20.988], [4.851, 7.047, 20.99], [3.098, 9.805, 22.742], [8.261, 9.752, 13.478], [9.714, 1.532, 17.345], [0.562, 1.117, 13.02], [3.189, 0.485, 19.122], [8.029, 2.53, 18.313], [8.241, 0.13, 17.169], [10.099, 7.367, 22.808], [3.1, 5.928, 21.285], [2.159, 2.708, 15.474], [1.425, 4.182, 16.591], [6.631, 0.764, 14.47], [10.433, 3.496, 17.817], [6.599, 5.931, 21.282], [3.463, 1.584, 16.864], [10.104, 2.115, 22.802], [5.352, 2.471, 18.379], [8.35, 8.519, 22.38], [3.225, 5.79, 19.185], [8.355, 4.523, 20.802], [1.354, 1.799, 20.983], [1.346, 9.771, 20.795], [6.624, 5.39, 19.108], [6.602, 9.811, 22.751], [10.192, 7.534, 16.135], [4.856, 9.772, 20.796], [10.105, 4.557, 22.759], [1.307, 9.944, 18.688], [3.1, 2.111, 22.808], [8.078, 5.296, 16.899], [2.682, 8.576, 18.197], [4.846, 4.521, 20.802], [4.85, 3.264, 22.383], [0.166, 4.824, 15.224], [6.601, 4.558, 22.753], [3.615, 9.338, 13.625], [6.521, 6.472, 17.447], [0.823, 6.742, 14.823], [2.827, 3.318, 17.994], [8.349, 7.048, 20.991], [10.102, 0.68, 21.275], [6.6, 2.118, 22.804], [1.35, 8.515, 22.38], [6.6, 0.682, 21.276], [3.103, 7.365, 22.811], [10.1, 9.809, 22.75], [8.352, 1.799, 20.988], [10.249, 0.923, 15.406], [4.995, 2.383, 15.904], [1.353, 3.264, 22.381], [1.35, 4.52, 20.8], [5.534, 8.892, 14.026], [6.267, 10.352, 11.906], [4.404, 1.13, 10.2], [2.215, 8.023, 14.133], [9.417, 8.588, 12.755], [8.269, 9.634, 18.783], [2.179, 6.08, 16.421], [7.803, 7.907, 18.074], [10.108, 8.852, 18.662], [3.308, 6.885, 17.703], [8.808, 4.267, 15.432], [9.62, 7.297, 17.838], [1.423, 1.156, 14.701], [4.942, 0.121, 17.028], [1.386, 3.138, 19.38], [5.037, 1.935, 14.145]]}, "structure_after_r2SCAN": {"cell_angstrom": [10.5, 10.5, 28.0], "elements": "O O Si O O O O O O Si Si O Si Si Si O O O Si O O O Si O O O Si Si O O Si O O O Si O Si O O Si O O O O O Si O Si O Si Si O O Si Si Si O O O O O Si O O O O Si Si O O O O Hf Hf O Hf O O Hf O Hf O O Hf Hf O Hf O Hf O O O O O O Hf O O O O O Hf O Hf O O Hf Hf O O Hf O O O O O O O O O Hf O O O O Hf O O Hf Hf Hf O O Hf O Hf Hf O O O O O Hf O O O O O Li Ga O O O Ga Li Ga Ga O Li Li", "tags": "1000010001111101010001000001111010010001110111011001110010010001001010101112121211112221212222111111221111212121222121221211221211112222222211221111111111111111", "positions_angstrom": [[5.219, 4.379, 10.133], [2.27, 1.735, 8.379], [4.449, 5.534, 6.182], [8.019, 7.15, 5.189], [8.524, 3.012, 6.413], [9.765, 4.871, 10.999], [5.318, 6.712, 5.441], [0.569, 9.319, 8.629], [6.514, 10.289, 7.679], [2.933, 0.76, 9.534], [0.164, 5.93, 11.838], [5.633, 8.597, 9.564], [1.109, 1.69, 11.628], [6.557, 9.819, 13.4], [6.81, 8.898, 8.497], [8.311, 2.727, 13.074], [5.598, 1.404, 5.816], [8.322, 9.043, 9.137], [6.651, 0.181, 6.081], [6.735, 7.722, 7.387], [9.37, 0.597, 7.833], [3.999, 0.668, 12.859], [8.494, 4.187, 7.526], [1.124, 5.967, 8.304], [9.398, 8.479, 6.88], [2.342, 7.92, 7.158], [1.857, 1.486, 6.791], [9.462, 3.484, 10.186], [3.749, 8.802, 11.58], [1.393, 5.187, 12.674], [7.215, 3.174, 11.992], [7.057, 4.287, 8.226], [4.002, 4.736, 12.403], [2.818, 5.676, 6.088], [5.484, 4.293, 8.571], [2.239, 2.787, 12.04], [4.62, 2.615, 6.314], [8.17, 0.663, 5.644], [8.886, 5.684, 7.11], [4.48, 7.891, 10.492], [9.986, 6.761, 13.021], [3.297, 7.12, 9.631], [1.88, 10.378, 6.559], [2.798, -0.029, 15.058], [-0.032, 2.359, 10.714], [1.948, 6.236, 9.703], [4.791, 5.529, 7.777], [2.535, 4.344, 11.865], [5.346, 6.747, 11.292], [1.972, 9.331, 7.793], [1.638, 6.504, 6.838], [7.933, 3.068, 10.542], [1.232, 0.662, 17.226], [5.316, 5.174, 11.542], [9.27, 1.555, 6.509], [6.573, 7.714, 5.767], [0.871, 6.898, 10.735], [0.367, 1.914, 6.232], [4.869, 4.063, 5.582], [5.844, 2.301, 12.047], [4.868, 2.918, 7.916], [9.285, 6.987, 6.228], [3.149, 9.836, 8.785], [6.677, 4.693, 12.283], [9.59, 3.572, 8.554], [6.321, 9.27, 5.294], [5.041, 0.916, 11.66], [9.541, 9.507, 8.136], [1.844, 0.586, 10.718], [3.066, 2.214, 5.994], [2.334, 4.767, 10.306], [0.346, 6.641, 5.836], [4.485, 3.983, 18.557], [8.481, 4.124, 18.506], [10.018, 0.5, 19.087], [3.008, 0.384, 21.147], [6.465, -0.236, 18.991], [8.258, 9.476, 20.668], [4.624, 9.359, 18.554], [6.506, 7.071, 22.681], [8.586, 1.079, 14.152], [8.157, 2.163, 15.767], [9.838, 5.64, 18.916], [6.479, 1.292, 16.964], [10.007, 5.632, 21.158], [3.004, 4.258, 22.632], [8.261, 2.967, 22.254], [4.956, 7.568, 17.689], [4.759, 8.219, 22.252], [4.793, 5.109, 16.943], [1.259, 6.748, 20.866], [4.756, 1.502, 20.861], [4.758, 6.75, 20.863], [3.005, 9.508, 22.615], [8.175, 9.61, 13.378], [9.624, 1.276, 17.246], [0.475, 1.045, 12.966], [3.095, 0.21, 18.997], [7.926, 2.273, 18.216], [8.141, -0.122, 17.06], [10.006, 7.07, 22.681], [3.008, 5.631, 21.158], [2.058, 2.496, 15.385], [1.333, 3.956, 16.499], [6.57, 0.63, 14.399], [10.333, 3.243, 17.698], [6.507, 5.634, 21.155], [3.388, 1.357, 16.78], [10.011, 1.817, 22.675], [5.232, 2.2, 18.282], [8.258, 8.222, 22.253], [3.136, 5.533, 19.057], [8.263, 4.226, 20.675], [1.262, 1.502, 20.856], [1.253, 9.473, 20.668], [6.533, 5.129, 18.973], [6.51, 9.514, 22.624], [10.124, 7.323, 16.047], [4.763, 9.474, 20.669], [10.012, 4.26, 22.632], [1.221, 9.678, 18.558], [3.008, 1.814, 22.681], [8.003, 5.038, 16.769], [2.596, 8.321, 18.05], [4.753, 4.224, 20.676], [4.757, 2.967, 22.256], [0.105, 4.63, 15.123], [6.508, 4.26, 22.626], [3.547, 9.197, 13.572], [6.442, 6.203, 17.3], [0.796, 6.55, 14.768], [2.734, 3.085, 17.893], [8.256, 6.75, 20.864], [10.01, 0.382, 21.148], [6.508, 1.82, 22.677], [1.258, 8.217, 22.253], [6.508, 0.385, 21.15], [3.01, 7.068, 22.684], [10.007, 9.512, 22.623], [8.259, 1.501, 20.862], [10.145, 0.634, 15.309], [4.899, 2.186, 15.834], [1.26, 2.966, 22.254], [1.258, 4.222, 20.673], [5.466, 8.752, 13.938], [6.201, 10.275, 11.842], [4.361, 1.141, 10.201], [2.2, 7.833, 14.065], [9.237, 8.374, 12.676], [8.175, 9.361, 18.657], [2.122, 5.838, 16.313], [7.711, 7.636, 17.952], [10.02, 8.594, 18.549], [3.253, 6.634, 17.583], [8.743, 4.056, 15.278], [9.529, 7.04, 17.733], [1.32, 0.947, 14.656], [4.863, -0.123, 16.907], [1.282, 2.866, 19.252], [4.998, 1.853, 14.081]]}, "run_times": ["melt and quench of 2 cells with the learned potential PET-MAD, 64 runs (160 atoms): 3,092 to 6,317 s each on 4 vCPUs (AMD EPYC, Intel Xeon).", "r²SCAN relaxation, 128 runs (160 atoms): 94 to 675 s each on 16 vCPUs (AMD EPYC, Intel Xeon).", "HSE06 single point, 4 runs (160 atoms): 408 to 799 s each on 16 vCPUs (AMD EPYC, Intel Xeon)."]}